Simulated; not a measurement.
{"formula": "Ba2Zn4SnSi3", "space_group": "P4mm", "property": "plasma frequency and Fermi velocity", "method": {"name": "r²SCAN", "program": "The DFT code and BoltzTraP2 26.3.1", "known_error": "In our tests on 28 metals, its plasma frequencies missed the measured ones by 13% in the median and were mostly too high, most of all in the magnets Fe and FeSn, at 1.7 and 2.6 times the measured."}, "notes": ["BoltzTraP2 interpolated the bands from 4185 irreducible k-points. The sums over the Fermi surface are at 300 K, without spin–orbit coupling. The plasma frequency is Drude's, unscreened. All electrons are taken to have one mean free path λ, which isn't calculated. Correlations that make electrons heavier are left out."], "values": {"plasma_frequency_eV": 3.28, "rms_fermi_velocity_1e5_m_per_s": 7.48, "resistivity_times_mean_free_path_1e-16_ohm_m2": 36.4, "lowest_plasma_frequency_eV": 2.3, "highest_plasma_frequency_eV": 3.68, "resistivity_times_mean_free_path_along_best_axis_1e-16_ohm_m2": 30.4, "resistivity_times_mean_free_path_along_worst_axis_1e-16_ohm_m2": 60.1}, "structure": {"cell": {"a": 4.566, "c": 10.443}, "sites": [["Ba", "1a", 0, 0, 0], ["Ba", "1b", 0.5, 0.5, 0.4826], ["Zn", "2c", 0.5, 0, 0.2381], ["Zn", "2c", 0.5, 0, 0.7591], ["Sn", "1a", 0, 0, 0.6155], ["Si", "1a", 0, 0, 0.3572], ["Si", "1b", 0.5, 0.5, 0.1138], ["Si", "1b", 0.5, 0.5, 0.8813]], "relaxed_in": "r²SCAN", "starting_structure": "a calculated one, made by putting other elements into a structure from the Materials Project or the Crystallography Open Database and relaxing it with the learned potential PET-OMat"}, "ground_state": {"method": "r²SCAN", "program": "dft", "energy_above_hull_meV_per_atom": 22, "magnetic_order": "none"}, "notes_on_the_results": {"notes": ["The plasma frequency is 3.68 eV in the ab plane and 2.30 along c, with a root mean square of 3.28. On their own k-mesh, these sums have 0.16 states per eV and atom at the Fermi level.", "The resistivity times λ is 30.4 × 10⁻¹⁶ Ω m² in the ab plane and 60.1 along c, with a harmonic mean of 36.4."]}, "run_times": {"this_property": ["r²SCAN single point with band energies (10 atoms, 196 k-points, bands at 50 k-points): 25 s on 4 vCPUs (AMD EPYC).", "r²SCAN single point with band energies, 11 runs (10 atoms, 196 k-points): from 12 s (bands at 105 k-points) to 69 s (bands at 2,092 k-points) on 16 vCPUs (AMD EPYC), summing to 5.5 min.", "BoltzTraP2, band interpolation and Boltzmann transport, 5 runs (10 atoms, 4 bands): from 3 s (105 irreducible k-points) to 18 s (1,560 irreducible k-points) on 4 vCPUs (AMD EPYC), summing to 36 s.", "BoltzTraP2, band interpolation and Boltzmann transport (10 atoms, 4 bands, 4,185 irreducible k-points): 84 s on 32 vCPUs (AMD EPYC).", "Together these used 2.3 vCPU-hours."]}}